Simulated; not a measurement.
{"formula": "C12H10Br4Hg2N4", "space_group": "P-1", "property": "effective masses", "method": {"name": "r²SCAN+rVV10 without spin–orbit coupling or phonons, as the bare bands' conductivity masses, averaged over each edge's carriers at 300 K", "program": "The DFT code and BoltzTraP2 26.3.1"}, "notes": ["A carrier's mass is the harmonic mean over directions.", "The distance to the next band is the least at one k-point, among the states within 0.1 eV of the edge.", "Spin–orbit coupling on its heavy atoms can change the masses markedly.", "Coordinates of k are in the reciprocal axes of the conventional cell.", "The remaining notes are on the crystal's structure and ground state.", "The gap in r²SCAN+rVV10 is typically 20 to 30% too narrow, by our tests."], "caution": "Some of these results are doubtful; see the notes after them.", "structure": {"cell": {"a": 4.033, "b": 9.188, "c": 11.744, "alpha": 87.91, "beta": 88.44, "gamma": 87.64}, "sites": [["Hg", "2i", 0.1071, 0.1309, 0.217], ["C", "2i", -0.0017, 0.8317, 0.3554], ["C", "2i", 0.026, 0.6842, 0.3873], ["C", "2i", 0.1976, 0.589, 0.3161], ["C", "2i", 0.3023, 0.7929, 0.1884], ["C", "2i", 0.3391, 0.6445, 0.2153], ["C", "2i", 0.453, 0.8484, 0.0828], ["N", "2i", 0.1302, 0.8843, 0.2581], ["N", "2i", 0.423, 0.9838, 0.0518], ["H", "2i", 0.0894, 0.3515, 0.5327], ["H", "2i", 0.1357, 0.0908, 0.5911], ["H", "2i", 0.2238, 0.4732, 0.337], ["H", "2i", 0.4055, 0.2294, 0.9691], ["H", "2i", 0.4757, 0.5738, 0.1571], ["Br", "2i", 0.0672, 0.6488, 0.904], ["Br", "2i", 0.4505, 0.8206, 0.6199]], "relaxed_in": "r²SCAN+rVV10", "starting_structure": "a measured one from the Crystallography Open Database"}, "values": {"electron_mass_mₑ": 4.4, "electron_masses_by_direction_mₑ": {"at 10° from [110]": 2.4, "at 5° from the normal to the ab plane": 5.1, "at 32° from the normal to the bc plane": 14}, "electron_density_of_states_mass_mₑ": 4.6, "effective_density_of_conduction_states_at_300_K_per_cm3": 2.4e+20, "conduction_bottom_at": "Γ", "distance_to_the_next_conduction_band_eV": 0.9, "hole_mass_mₑ": 4.0, "hole_masses_by_direction_mₑ": {"at 4° from [1−10]": 2.0, "at 26° from [11−1]": 5.3, "at 27° from [111]": 16}, "hole_density_of_states_mass_mₑ": 5.6, "effective_density_of_valence_states_at_300_K_per_cm3": 3.4e+20, "valence_top_at": "near k = (−0.19, 0.32, 0.45)", "distance_to_the_next_valence_band_eV": 0.02}, "ground_state": {"method": "r²SCAN+rVV10", "program": "dft", "energy_above_hull_meV_per_atom": 279, "magnetic_order": "none"}, "notes_on_the_results": {"notes": ["HSE06 puts the valence top at zone-boundary point k = (0, 0.5, 0.5), so the holes' masses may differ from these."], "on_the_method": {"known_error": "We have no test on bands as narrow as its electrons' and holes', whose masses depend strongly on the functional, and whose real carriers often hop as small polarons."}}, "run_times": {"this_property": ["r²SCAN+rVV10 single point with band energies, 6 runs (32 atoms, 20 k-points): from 4 s (bands at 1 k-point) to 28 s (bands at 320 k-points) on 16 vCPUs (AMD EPYC), summing to 1.7 min.", "BoltzTraP2, band interpolation and Boltzmann transport (32 atoms, 6 bands, 464 irreducible k-points): 5 s on 4 vCPUs (AMD EPYC).", "Together these used 28 vCPU-minutes."]}}